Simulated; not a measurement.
{"formula": "CuGaO2", "space_group": "R-3m", "property": "relaxed structure and ground state", "method": {"name": "r²SCAN", "program": "dft", "in_general": "The crystal is relaxed with density functional theory in a plane-wave PAW code, using r²SCAN, a meta-GGA functional, with spin. DFT starts from a learned potential's guess (PET-MAD or PET-OMat) where that lies near the starting structure, and from the starting structure too where the guess goes far. A few collinear magnetic orders are tried wherever a moment survives, and the relaxation keeps the starting symmetry unless such an order lowers it. All this is at 0 K, for perfectly ordered crystals, without zero-point energy, spin–orbit coupling, a Hubbard U or long-range dispersion forces.", "caveats": ["r²SCAN binds monovalent Cu in oxides too weakly against divalent Cu and the metal, by about 0.1 eV for each Cu atom in our test against measurement. So it makes Cu₂O unstable against CuO and Cu, though the real one is stable."]}, "notes": ["r²SCAN binds monovalent Cu in oxides too weakly against divalent Cu and the metal, by about 0.1 eV for each Cu atom in our test against measurement. So it makes Cu₂O unstable against CuO and Cu, though the real one is stable."], "values": {"volume_Å3_per_atom": 10.89, "density_g_per_cm3": 6.3, "formation_energy_eV_per_atom": -1.509, "cohesive_energy_eV_per_atom": 4.61, "band_gap_eV": 1.3, "least_direct_gap_eV": 2.19, "magnetic_order": "none"}, "structure": {"cell": {"a": 2.966, "c": 17.149}, "sites": [["Cu", "3a", 0, 0, 0], ["Ga", "3b", 0, 0, 0.5], ["O", "6c", 0, 0, 0.1079]], "relaxed_in": "r²SCAN", "starting_structure": "a calculated one from the Materials Project", "before_relaxation": {"space_group": "R-3m", "cell": {"a": 2.971, "c": 17.187}, "sites": [["Cu", "3a", 0, 0, 0], ["Ga", "3b", 0, 0, 0.5], ["O", "6c", 0, 0, 0.1078]]}}, "notes_on_the_results": {"notes": ["Relaxed CuGaO₂: space group R-3m, 4 atoms in the primitive cell, 10.89 Å³ per atom, 6.30 g/cm³", "Neighbours: Cu has 2 O at 1.85 Å (180° apart). Ga has 6 O at 1.99 Å [GaO₆ octahedron, angles 83 to 97°]. O has 1 Cu at 1.85 Å and 3 Ga at 1.99 Å. The shortest Cu–Cu distance is 2.97 Å, Ga–Ga 2.97 Å and Cu–Ga 3.33 Å.", "Formation energy: −1.509 eV per atom, from fcc Cu (space group Fm-3m), α-Ga (space group Cmce) and O₂ molecules.", "Magnetism: no moments survive from a start with parallel spins.", "Band gap (r²SCAN): 1.30 eV, indirect, from a point near k = (0.14, 0.43, 1) to Γ. The least direct gap is 2.19 eV, at Γ. Here k is in the reciprocal axes of the conventional cell."]}, "run_times": {"this_calculation": ["The learned potential PET-MAD, first guess at the structure, which DFT may not use (4 atoms): 10 s on 4 vCPUs (AMD EPYC).", "r²SCAN single point, 2 runs (4 atoms): 4 s (256 k-points, spin-polarised) and 4 s (1,323 k-points) on 4 vCPUs (AMD EPYC).", "r²SCAN relaxation (4 atoms, 256 k-points, 5 steps): 4 s on 4 vCPUs (AMD EPYC).", "r²SCAN single point with band energies, 2 runs (4 atoms, 256 k-points): 3 s (bands at 25 k-points) and 4 s (bands at 155 k-points) on 4 vCPUs (AMD EPYC).", "Together these used 1.9 vCPU-minutes."]}}